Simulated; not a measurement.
{"formula": "RaAl(BO3)F2", "space_group": "P6_3/m", "property": "relaxed structure and formation energy", "method": {"name": "r²SCAN", "program": "dft", "known_error": "On oxides and halides in our tests, it missed measured formation enthalpies by 0.07 eV per atom and volumes by 1% on average."}, "notes": ["A learned potential took the relaxation's first steps, and DFT finished it. No distortion of lower symmetry was looked for, except any that an order of spins or orbitals brings, so the crystal may be unstable against one.", "The values with spin–orbit coupling rest on a further run, with no atom moved. All the others leave it out.", "The hull is built from a list of measured and predicted phases of these elements, in the same method. Most of those were relaxed by a learned potential and then loosely by DFT, which in a few left the potential's cell as it was.", "Nearly all the compounds of Ra from which the hull is built are copies of like elements' compounds, so a missing competing phase is likelier than usual.", "Radium has no stable isotope, so this crystal is radioactive.", "The gap in r²SCAN is typically 20 to 30% too narrow, by our tests."], "values": {"formation_energy_eV_per_atom": -3.424, "energy_above_hull_meV_per_atom": 0, "cohesive_energy_eV_per_atom": 6.12, "band_gap_eV": 6.67, "gap_is_direct": false, "least_direct_gap_eV": 6.89, "density_g_per_cm3": 5.68, "volume_Å3_per_atom": 12.79, "magnetic_order": "none", "formation_energy_with_spin_orbit_eV_per_atom": -3.422, "band_gap_with_spin_orbit_eV": 6.65, "least_direct_gap_with_spin_orbit_eV": 6.84, "dimensions_of_bonding": 3, "is_polar": false, "nearest_neighbours_Å": {"B–O": 1.37, "Al–O": 1.79, "Al–F": 1.85, "Ra–F": 2.91}, "neighbours": {"Ra": "6 F at 2.91 Å and 6 O at 3.02 Å", "Al": "3 O at 1.79 Å and 2 F at 1.85 Å [AlO₃F₂ trigonal bipyramid]", "B": "3 O at 1.37 Å", "O": "1 B at 1.37 Å, 1 Al at 1.79 Å (B–O–Al 129°) and 2 Ra at 3.02 Å", "F": "1 Al at 1.85 Å and 3 Ra at 2.91 Å"}, "shortest_distances_of_other_pairs_Å": {"Ra–Al": 3.74}, "lowest_mixture_of_other_formulas": [{"formula": "Ra4B11O20F", "space_group": "Cmc2_1", "share_of_atoms": 0.409, "formation_energy_eV_per_atom": -2.875, "structure_is_by_analogy": true}, {"formula": "Al2O3", "space_group": "R-3c", "share_of_atoms": 0.246, "formation_energy_eV_per_atom": -3.308, "structure_is_from": "the Materials Project"}, {"formula": "Ra3Al2F12", "space_group": "Pnnm", "share_of_atoms": 0.225, "formation_energy_eV_per_atom": -4.067, "structure_is_by_analogy": true}, {"formula": "RaF2", "space_group": "Fm-3m", "share_of_atoms": 0.119, "formation_energy_eV_per_atom": -4.072}], "energy_above_that_mixture_meV_per_atom": -31}, "structure": {"cell": {"a": 4.945, "c": 9.662}, "sites": [["Ra", "2b", 0, 0, 0], ["Al", "2c", "1/3", "2/3", 0.25], ["B", "2d", "2/3", "1/3", 0.25], ["O", "6h", 0.3908, 0.054, 0.25], ["F", "4f", "1/3", "2/3", 0.059]], "relaxed_in": "r²SCAN", "before_relaxation": {"source": "a guess, made by putting other elements into another crystal's structure, with its cell estimated from like compounds, by learned potentials and a fit to DFT's volumes", "space_group": "P6_3/m", "cell": {"a": 5.003, "c": 9.611}, "sites": [["Ra", "2b", 0, 0, 0], ["Al", "2c", "1/3", "2/3", 0.25], ["B", "2d", "2/3", "1/3", 0.25], ["O", "6h", 0.3976, 0.052, 0.25], ["F", "4f", "1/3", "2/3", 0.0553]]}}, "notes_on_the_results": {"notes": ["Through its 6 O and 6 F, Ra shares faces with 2 Ra, edges with 6 Ra and 6 Al, and corners with 6 B. Through its 3 O and 2 F, Al shares edges with 6 Ra, and corners with 3 B. Through its 3 O, B shares corners with 6 Ra and 3 Al.", "The formation energy is relative to bcc Ra, fcc Al, α-rhombohedral B, O₂ molecules and F₂ molecules.", "Another structure of this formula, one built by analogy with a form of BaAlBO₃F₂, in space group P-62c, is level with the crystal, and has nearly the same volume.", "The relaxed crystal is itself among the listed phases, one built by analogy with a form of BaAlBO₃F₂.", "No moments survive from a start with parallel spins.", "The band gap is indirect, from H to Γ. The least direct gap lies at Γ."]}, "run_times": {"relaxation_and_ground_state": ["The learned potential PET-MAD, first guess at the structure, which DFT may not use (16 atoms): 8 s on 4 vCPUs (Intel Xeon).", "r²SCAN single point, 3 runs (16 atoms): from 11 s (32 k-points) to 58 s (75 k-points, spin-polarised) on 4 vCPUs (Intel Xeon), summing to 91 s.", "r²SCAN relaxation (16 atoms, 75 k-points, 8 steps): 1.7 min on 4 vCPUs (Intel Xeon).", "r²SCAN single point with band energies (16 atoms, 75 k-points, bands at 69 k-points): 8 s on 16 vCPUs (Intel Xeon).", "r²SCAN single point with band energies (16 atoms, 75 k-points, bands at 32 k-points): 20 s on 4 vCPUs (Intel Xeon).", "r²SCAN+SOC single point with band energies (16 atoms, 32 k-points, bands at 11 k-points): 25 s on 16 vCPUs (Intel Xeon).", "Together these used 23 vCPU-minutes."]}}